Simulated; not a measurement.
{"formula": "NaUO2(BO3)", "space_group": "Pbcm", "property": "electronic permittivity and Born charges", "method": {"name": "HSE06 perturbation theory, with the ions held, on the structure from r²SCAN", "program": "dft", "known_error": "In our tests of HSE06 on 19 crystals without moments, the electronic permittivity was typically 2% from the measured one, and at worst 35% too low, but no tested crystal had Pa or a heavier actinide."}, "notes": ["The indices and the reflectance, at normal incidence, hold well below the gap and above the vibrations, and the polarisability is by Clausius and Mossotti's relation. A single permittivity is a mean over directions, and the single index and the reflectance follow from the mean electronic permittivity. The principal indices are listed lowest first, and the birefringence is their spread.", "Tensors have x along a and y in the plane of a and b, and a Born tensor is that of the atom at its site's listed position, with a row for each direction of the field. An element's sites are numbered in the structure's order.", "The structure's stability wasn't tested in HSE06.", "The values leave out spin–orbit coupling.", "The remaining notes are on the crystal's structure and ground state.", "Where empty 5f levels set the gap, that in r²SCAN can be far narrower than a hybrid functional's, and we haven't tested it against measurement.", "With spin–orbit coupling a gap in r²SCAN is usually too narrow, so it needn't be nearer the real one than the gap without."], "values": {"electronic_permittivity": 3.06, "refractive_index": 1.75, "principal_refractive_indices": [1.644, 1.795, 1.806], "birefringence": 0.162, "reflectance_below_the_gap": 0.074, "electronic_polarisability_Å3_per_formula_unit": 10.4, "electronic_permittivity_tensor": [[2.7, 0, 0], [0, 3.22, 0], [0, 0, 3.26]], "born_charges_e": [{"site": "Na", "mean": 1.25, "tensor": [[1.46, 0, 0], [0, 1.2, -0.08], [0, 0.02, 1.1]]}, {"site": "U", "mean": 5.35, "tensor": [[4.39, 0.34, 0], [0.11, 5.56, 0], [0, 0, 6.11]]}, {"site": "B", "mean": 2.53, "tensor": [[1.26, 0.6, 0], [1.2, 3.3, 0], [0, 0, 3.02]]}, {"site": "O1", "mean": -1.43, "tensor": [[-1.95, -1.03, 0], [-1.05, -1.6, 0], [0, 0, -0.75]]}, {"site": "O2", "mean": -2.01, "tensor": [[-1.55, 0.2, 0], [0.19, -3.31, 0], [0, 0, -1.19]]}, {"site": "O3", "mean": -1.4, "tensor": [[-1.74, 0.78, 0], [1.02, -1.65, 0], [0, 0, -0.82]]}, {"site": "O4", "mean": -2.14, "tensor": [[-0.93, 0.54, 0.02], [0.8, -1.75, -0.26], [0.09, -0.22, -3.74]]}]}, "structure": {"cell": {"a": 5.819, "b": 10.651, "c": 6.869}, "sites": [["Na", "4c", 0.1064, 0.25, 0], ["U", "4d", 0.4, 0.5662, 0.25], ["B", "4d", 0.2964, 0.8513, 0.25], ["O", "4d", 0.16, 0.4576, 0.25], ["O", "4d", 0.1773, 0.741, 0.25], ["O", "4d", 0.3525, 0.1724, 0.25], ["O", "8e", 0.3666, 0.5887, 0.5826]], "relaxed_in": "r²SCAN", "starting_structure": "a measured one from the Crystallography Open Database"}, "ground_state": {"method": "r²SCAN", "program": "dft", "energy_above_hull_meV_per_atom": 0, "magnetic_order": "none"}, "run_times": {"this_property": ["HSE06 single point (32 atoms, 12 k-points): 79 s on 16 vCPUs (Intel Xeon).", "HSE06 DFPT permittivity and Born charges with their ground state (32 atoms, 12 k-points): 5.0 min on 32 vCPUs (Intel Xeon).", "Together these used 3.0 vCPU-hours."]}}